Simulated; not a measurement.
{"formula": "TiVSi", "space_group": "Pnma", "property": "relaxed structure and formation energy", "method": {"name": "r²SCAN", "program": "dft", "known_error": "On alloys and other crystals with few anions or none in our tests, it missed measured formation enthalpies by 0.05 eV per atom and volumes by 1.5% on average. Its competing phases and elements may have used any of our builds. Put on one zero, their energies agreed within 0.13 meV per atom in nine of ten, but about one magnetic run in fifty ended in another state."}, "notes": ["A learned potential took the relaxation's first steps, and DFT finished it. No distortion of lower symmetry was looked for, except any that an order of spins or orbitals brings, so the crystal may be unstable against one.", "The hull is built from a list of measured and predicted phases of these elements, in the same method. Most of those were relaxed by a learned potential and then loosely by DFT, which in a few left the potential's cell as it was.", "In our tests the cohesive energies of 22 transition metals missed by 0.4 eV per atom on average, and a compound carries its elements' errors in proportion.", "The states at the Fermi level are averaged over about 0.1 eV.", "The formation energy is relative to ω-Ti (lower in r²SCAN than its usual form), bcc V and diamond Si."], "structure": {"cell": {"a": 6.576, "b": 3.304, "c": 7.903}, "sites": [["Ti", "4c", 0.0521, 0.25, 0.167], ["V", "4c", 0.1242, 0.25, 0.5624], ["Si", "4c", 0.2484, 0.25, 0.8616]], "relaxed_in": "r²SCAN", "before_relaxation": {"source": "a calculated one from the Open Quantum Materials Database", "space_group": "Pnma", "cell": {"a": 6.588, "b": 3.302, "c": 7.925}, "sites": [["Ti", "4c", 0.0527, 0.25, 0.1667], ["V", "4c", 0.1239, 0.25, 0.5627], ["Si", "4c", 0.2479, 0.25, 0.8615]]}}, "values": {"formation_energy_eV_per_atom": -0.713, "energy_above_hull_meV_per_atom": 0, "cohesive_energy_eV_per_atom": 5.39, "band_gap_eV": 0.0, "states_at_fermi_level_per_eV_per_atom": 0.6, "unenhanced_sommerfeld_coefficient_mJ_per_K2_per_mol_of_atoms": 1.41, "density_g_per_cm3": 4.91, "volume_Å3_per_atom": 14.31, "magnetic_order": "none", "dimensions_of_bonding": 3, "is_polar": false, "nearest_neighbours_Å": {"V–Si": 2.44, "Ti–Si": 2.59}, "neighbours": {"Ti": "5 Si (2 at 2.59, 2 at 2.61 and 1 at 2.74 Å), 6 V at 2.82 to 3.35 Å and 4 Ti (2 at 3.19 and 2 at 3.30 Å)", "V": "4 Si (2 at 2.44, 1 at 2.50 and 1 at 2.54 Å), 4 V (2 at 2.52 and 2 at 3.30 Å) and 6 Ti at 2.82 to 3.35 Å", "Si": "4 V (2 at 2.44, 1 at 2.50 and 1 at 2.54 Å) and 5 Ti (2 at 2.59, 2 at 2.61 and 1 at 2.74 Å)"}, "shortest_distances_of_other_pairs_Å": {"Si–Si": 3.3}, "lowest_mixture_of_other_formulas": [{"formula": "Ti3V2Si3", "space_group": "P6_3/mcm", "share_of_atoms": 0.837, "formation_energy_eV_per_atom": -0.799, "structure_is_from": "the Materials Project"}, {"formula": "V13Si3", "space_group": "Fm-3", "share_of_atoms": 0.105, "formation_energy_eV_per_atom": -0.395, "structure_is_from": "our own calculations"}, {"formula": "TiV2", "space_group": "I4/mmm", "share_of_atoms": 0.059, "formation_energy_eV_per_atom": -0.016, "structure_is_from": "Alexandria"}], "energy_above_that_mixture_meV_per_atom": -2}, "notes_on_the_results": {"notes": ["Another structure of this formula, one built by analogy with a form of HfVSi, in space group P4/nmm, lies 2 meV per atom below the crystal, which counts as a tie, and has nearly the same volume.", "No lower state came from starting with parallel or opposed spins."]}, "run_times": {"relaxation_and_ground_state": ["The learned potential PET-OMat, first guess at the structure, which DFT may not use (12 atoms): 16 s on 4 vCPUs (Intel Xeon).", "r²SCAN single point, 8 runs (12 atoms): from 10 s (192 k-points, light settings) to 35 s (192 k-points, spin-polarised, light settings) on 4 vCPUs (AMD EPYC), summing to 2.6 min.", "r²SCAN single point, 4 runs: from 6 s (12 atoms, 540 k-points) to 22 s (24 atoms, 96 k-points, spin-polarised, light settings) on 16 vCPUs (AMD EPYC), summing to 57 s.", "r²SCAN relaxation, 2 runs (12 atoms): 12 s (240 k-points, 6 steps) and 14 s (540 k-points, 5 steps) on 16 vCPUs (AMD EPYC).", "r²SCAN single point with band energies (12 atoms, 270 k-points, bands at 232 k-points): 11 s on 16 vCPUs (AMD EPYC).", "Together these used 37 vCPU-minutes."]}}